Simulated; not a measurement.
{"material": "Au(001) on SrMoO₄(112) (scheelite structure)", "family": "metal films on oxides and halides", "design": {"metal": "Au(001)", "substrate": "SrMoO4(112)"}, "interface": "Au(001) on SrMoO₄(112) (scheelite structure)", "metal_structure": "fcc", "model": "A clean film on a clean face, at 0 K. It is strained to a common cell with at least six of its atoms to a layer, and never to a smaller one or a multiple of that, even where the two lattices match, so it usually meets the face at many different sites. The work of adhesion is the work to part them, or twice the metal's surface energy if that is less. The contact angle follows from it by the Young–Dupré equation.", "method": "r²SCAN+rVV10 with PAW at 450 eV, in the DFT code. The learned potential PET-MAD searched for the face's reconstruction and the film's placing, and DFT relaxed the lowest that it found, with the ceramic's lower half held and the film's outer layers rigid. There is no dipole correction. Each material's crystal and surface energy, and an insulator's band edges, were calculated once beforehand, and aren't among this design's timed runs.", "check_against_measurements": {"summary": "The work of adhesion was compared with published wetting, mostly read at second hand (Harding 1970, Ogino 1973, Li 1992, Gladkikh 2015, and others). Nearly all is of liquid drops, whose works were divided by 0.78, the median ratio of the liquids' measured tensions to the calculated surface energies. On 46 pairs, changes were 0.73 J/m² off, against 0.84 for predicting none, but changes of substrate alone were no better than predicting none, and Fe, Co and Ni on silica came out about 1 J/m² too low. So the least change is supported only for a change of metal. A single contact angle, fitted to all pairs, does better, at 0.60. Pairs that reacted in the laboratory were left out, though some are allowed here, such as Ti on MgO. The angle was not scored, and the height and the barrier are unchecked. Three pairs that were found later, on Y₂O₃ and BaTiO₃, were missed by 0.4 to 0.6 J/m², and leave those figures nearly as they are. Only 16 of the listed crystals were compared, so the rest are unchecked, as are films of Sb, Bi and compounds.", "properties": {"work of adhesion": {"bar": "missed, with an error in a change of 0.73 J/m² where at most 0.45 was allowed, and 73% of signs right where 80% were needed", "least_change_taken_as_resolved": "0.8 J/m²"}}, "failed": {"a work of adhesion's change between two substrates": "an error in a change of 0.68 J/m², against a bar of 0.45 and 0.60 for predicting no change"}}, "warnings": ["There is no Hubbard U, and no spin unless the metal is a magnet, so electrons that pass to the oxide's cations are poorly described."], "work_of_adhesion_J_per_m2": 0.61, "work_to_part_J_per_m2": 0.61, "work_to_part_before_sides_relax_J_per_m2": 0.71, "work_to_part_by_PET_MAD_J_per_m2": 0.24, "given_back_as_sides_relax_J_per_m2": {"film": 0.04, "ceramic": 0.06}, "contact_angle_degrees": 124, "metal_surface_energy_J_per_m2": 1.39, "ceramic_surface_energy_mean_of_both_faces_J_per_m2": 0.75, "first_layer_above_highest_ceramic_atom_angstrom": 1.63, "first_layer_to_nearest_ceramic_atom": {"Au–O": {"least_angstrom": 2.31, "mean_angstrom": 2.99, "film_atoms": 13, "film_atoms_near_the_least": 5, "near_means_within_angstrom": 0.35}, "Au–Sr": {"least_angstrom": 3.43, "mean_angstrom": 3.9, "film_atoms": 13, "film_atoms_near_the_least": 5, "near_means_within_angstrom": 0.35}, "Au–Mo": {"least_angstrom": 3.53, "mean_angstrom": 4.06, "film_atoms": 13, "film_atoms_near_the_least": 8, "near_means_within_angstrom": 0.35}}, "in_the_top_angstrom_of_a_cell_of_the_bare_face": "2 O", "area_angstrom2": 107.5, "film_principal_strains": [0.0302, -0.0447], "angle_as_laid_between_film_shortest_in_plane_bond_and_face_shortest_repeat_degrees": 12.2, "k_mesh": [3, 3, 1], "electron_barrier_with_HSE06_edges_eV": 1.7, "ceramic_HSE06_gap_on_its_mesh_eV": 5.23, "barrier_range_over_the_middle_atoms_eV": 0.54, "barrier_definition": "The bulk's HSE06 conduction edge, lined up on the electrostatic potential at the slab's middle atoms, less the slab's r²SCAN+rVV10 Fermi level. The range is the span of those atoms' line-ups. That span is between single sites of a thin, relaxed slab, and isn't the mean's error. In 173 test designs the innermost atoms alone moved the mean by at most about 0.25 eV.", "bulk_HSE06_and_r2SCAN_edges_seconds_on_16_CPUs": 236, "crystals": ["SrMoO₄ is indexed in I41/a, with a = 5.385 Å, c = 11.894 Å, as DFT relaxed it. It started from the Crystallography Open Database's entry 4001303, which PET-MAD relaxed first."], "structure_relaxed_by_PET_MAD": {"cell_angstrom": [[-7.615, 7.061, 0.0], [-7.615, -7.061, 0.0], [0.0, 0.0, 28.777]], "elements": ["O", "O", "O", "O", "O", "O", "O", "O", "Sr", "Sr", "Mo", "Mo", "Sr", "Sr", "Mo", "Mo", "O", "O", "O", "O", "O", "O", "O", "O", "O", "O", "O", "O", "O", "O", "O", "O", "Mo", "Mo", "Sr", "Sr", "Sr", "Sr", "Mo", "Mo", "O", "O", "O", "O", "O", "O", "O", "O", "O", "O", "O", "O", "O", "O", "O", "O", "Sr", "Sr", "Mo", "Mo", "Sr", "Sr", "Mo", "Mo", "O", "O", "O", "O", "O", "O", "O", "O", "Au", "Au", "Au", "Au", "Au", "Au", "Au", "Au", "Au", "Au", "Au", "Au", "Au", "Au", "Au", "Au", "Au", "Au", "Au", "Au", "Au", "Au", "Au", "Au", "Au", "Au", "Au", "Au", "Au", "Au", "Au", "Au", "Au", "Au", "Au", "Au", "Au", "Au", "Au", "Au", "Au", "Au", "Au", "Au", "Au", "Au", "Au", "Au", "Au", "Au", "Au", "Au"], "positions_angstrom": [[-9.287, -0.771, 5.5], [-1.672, -0.771, 5.5], [-8.986, -4.62, 6.338], [-8.986, 2.441, 6.338], [-7.15, 4.608, 6.568], [-7.15, -2.454, 6.568], [-6.095, 1.98, 6.823], [-6.095, -5.081, 6.823], [-3.707, 2.868, 7.239], [-11.322, 2.868, 7.239], [-9.571, -0.568, 7.163], [-1.956, -0.568, 7.163], [-13.449, -0.481, 7.258], [-5.834, -0.481, 7.258], [-7.544, -4.057, 7.159], [-7.544, 3.004, 7.159], [-3.451, 0.44, 7.301], [-11.066, 0.44, 7.301], [-10.024, -2.161, 7.852], [-2.409, -2.161, 7.852], [-0.489, 0.089, 7.988], [-8.104, 0.089, 7.988], [-5.3, 4.401, 8.649], [-5.3, -2.66, 8.649], [-7.912, -4.037, 8.914], [-7.912, 3.024, 8.914], [-5.249, 0.282, 9.538], [-12.864, 0.282, 9.538], [-3.442, 2.499, 9.692], [-11.057, 2.499, 9.692], [-9.989, -0.118, 10.152], [-2.374, -0.118, 10.152], [-5.711, 4.433, 10.372], [-5.711, -2.628, 10.372], [-7.615, -6.159, 10.372], [-7.615, 0.902, 10.372], [-9.519, -2.629, 10.372], [-9.519, 4.433, 10.372], [-3.808, 0.902, 10.372], [-11.423, 0.902, 10.372], [-7.134, 5.465, 10.63], [-7.138, -1.602, 10.623], [-6.073, 2.847, 11.089], [-6.07, -4.214, 11.092], [-11.892, -2.014, 11.223], [-4.283, -2.008, 11.229], [-9.162, -4.718, 11.862], [-9.188, 2.312, 11.83], [-4.197, 0.932, 12.104], [-11.812, 0.928, 12.107], [-9.025, -1.808, 12.788], [-9.048, 5.256, 12.712], [-7.108, 0.42, 12.946], [-14.755, 0.432, 12.914], [-6.099, 4.899, 13.421], [-6.107, -2.182, 13.46], [-11.336, -1.203, 13.575], [-3.717, -1.251, 13.578], [-9.576, -4.716, 13.593], [-9.55, 2.341, 13.572], [-5.764, 2.45, 13.591], [-5.776, -4.631, 13.598], [-7.571, -1.169, 13.594], [-7.584, 5.884, 13.516], [-11.027, -3.701, 13.871], [-11.013, 3.339, 13.874], [-2.327, 0.731, 14.163], [-9.863, 0.72, 14.185], [-8.156, -4.126, 14.486], [-8.119, 2.98, 14.377], [-7.866, -1.019, 15.318], [-7.954, 6.027, 15.221], [-22.541, 4.467, 17.07], [-18.292, -0.227, 17.004], [-17.903, -2.968, 17.018], [-21.863, 1.801, 17.008], [-21.026, -0.833, 16.948], [-20.732, -3.598, 16.977], [-20.088, -6.276, 16.842], [-24.868, 1.398, 17.032], [-24.61, -1.39, 16.984], [-23.713, -4.052, 16.974], [-15.325, 0.345, 17.064], [-27.369, -1.942, 16.912], [-19.043, 2.444, 16.992], [-13.71, -0.83, 19.114], [-17.2, 1.351, 19.092], [-16.636, -1.382, 19.092], [-20.759, 3.51, 19.124], [-20.149, 0.793, 19.137], [-19.58, -1.934, 19.135], [-19.013, -4.664, 19.116], [-23.7, 2.93, 19.118], [-23.101, 0.206, 19.027], [-22.508, -2.446, 19.001], [-21.907, -5.162, 19.101], [-26.06, -0.309, 19.113], [-25.44, -3.021, 19.099], [-22.508, 4.586, 21.227], [-18.407, -0.302, 21.227], [-17.821, -3.018, 21.227], [-21.922, 1.871, 21.227], [-21.336, -0.845, 21.227], [-20.75, -3.561, 21.227], [-20.164, -6.277, 21.227], [-24.851, 1.327, 21.227], [-24.265, -1.388, 21.227], [-23.679, -4.104, 21.227], [-15.478, 0.241, 21.227], [-27.194, -1.932, 21.227], [-18.993, 2.414, 21.227], [-13.721, -0.845, 23.277], [-17.236, 1.327, 23.277], [-16.65, -1.388, 23.277], [-20.75, 3.5, 23.277], [-20.164, 0.784, 23.277], [-19.579, -1.932, 23.277], [-18.993, -4.648, 23.277], [-23.679, 2.957, 23.277], [-23.093, 0.241, 23.277], [-22.508, -2.475, 23.277], [-21.922, -5.191, 23.277], [-26.022, -0.302, 23.277], [-25.436, -3.018, 23.277]]}, "structure_relaxed_by_DFT": {"cell_angstrom": [[-7.615, 7.061, 0.0], [-7.615, -7.061, 0.0], [0.0, 0.0, 28.777]], "elements": ["O", "O", "O", "O", "O", "O", "O", "O", "Sr", "Sr", "Mo", "Mo", "Sr", "Sr", "Mo", "Mo", "O", "O", "O", "O", "O", "O", "O", "O", "O", "O", "O", "O", "O", "O", "O", "O", "Mo", "Mo", "Sr", "Sr", "Sr", "Sr", "Mo", "Mo", "O", "O", "O", "O", "O", "O", "O", "O", "O", "O", "O", "O", "O", "O", "O", "O", "Sr", "Sr", "Mo", "Mo", "Sr", "Sr", "Mo", "Mo", "O", "O", "O", "O", "O", "O", "O", "O", "Au", "Au", "Au", "Au", "Au", "Au", "Au", "Au", "Au", "Au", "Au", "Au", "Au", "Au", "Au", "Au", "Au", "Au", "Au", "Au", "Au", "Au", "Au", "Au", "Au", "Au", "Au", "Au", "Au", "Au", "Au", "Au", "Au", "Au", "Au", "Au", "Au", "Au", "Au", "Au", "Au", "Au", "Au", "Au", "Au", "Au", "Au", "Au", "Au", "Au", "Au", "Au"], "positions_angstrom": [[-9.287, -0.771, 5.5], [-1.672, -0.771, 5.5], [-8.986, -4.62, 6.338], [-8.986, 2.441, 6.338], [-7.15, 4.608, 6.568], [-7.15, -2.454, 6.568], [-6.095, 1.98, 6.823], [-6.095, -5.081, 6.823], [-3.707, 2.868, 7.239], [-11.322, 2.868, 7.239], [-9.571, -0.568, 7.163], [-1.956, -0.568, 7.163], [-13.449, -0.481, 7.258], [-5.834, -0.481, 7.258], [-7.544, -4.057, 7.159], [-7.544, 3.004, 7.159], [-3.451, 0.44, 7.301], [-11.066, 0.44, 7.301], [-10.024, -2.161, 7.852], [-2.409, -2.161, 7.852], [-0.489, 0.089, 7.988], [-8.104, 0.089, 7.988], [-5.3, 4.401, 8.649], [-5.3, -2.66, 8.649], [-7.912, -4.037, 8.914], [-7.912, 3.024, 8.914], [-5.249, 0.282, 9.538], [-12.864, 0.282, 9.538], [-3.442, 2.499, 9.692], [-11.057, 2.499, 9.692], [-9.989, -0.118, 10.152], [-2.374, -0.118, 10.152], [-5.711, 4.433, 10.372], [-5.711, -2.628, 10.372], [-7.615, -6.159, 10.372], [-7.615, 0.902, 10.372], [-9.519, -2.629, 10.372], [-9.519, 4.433, 10.372], [-3.808, 0.902, 10.372], [-11.423, 0.902, 10.372], [-7.136, 5.466, 10.622], [-7.141, -1.603, 10.612], [-6.063, 2.842, 11.076], [-6.055, -4.221, 11.078], [-11.893, -2.002, 11.213], [-4.282, -1.992, 11.212], [-9.163, -4.726, 11.82], [-9.19, 2.305, 11.789], [-4.187, 0.944, 12.104], [-11.804, 0.933, 12.108], [-9.035, -1.784, 12.762], [-9.062, 5.266, 12.678], [-7.083, 0.421, 12.907], [-14.747, 0.425, 12.898], [-6.1, 4.885, 13.373], [-6.11, -2.199, 13.388], [-11.338, -1.202, 13.583], [-3.722, -1.241, 13.569], [-9.571, -4.72, 13.554], [-9.549, 2.347, 13.534], [-5.753, 2.448, 13.601], [-5.766, -4.64, 13.617], [-7.558, -1.168, 13.553], [-7.586, 5.869, 13.486], [-11.015, -3.698, 13.833], [-11.009, 3.347, 13.832], [-2.3, 0.724, 14.134], [-9.838, 0.726, 14.164], [-8.152, -4.108, 14.427], [-8.123, 3.003, 14.324], [-7.799, -1.011, 15.279], [-7.946, 5.991, 15.187], [-22.496, 4.478, 16.988], [-18.341, -0.25, 16.908], [-17.895, -2.98, 16.926], [-21.821, 1.824, 16.91], [-21.074, -0.825, 16.875], [-20.731, -3.574, 16.903], [-20.175, -6.262, 16.754], [-24.946, 1.377, 16.929], [-24.614, -1.384, 16.917], [-23.78, -4.035, 16.911], [-15.399, 0.385, 16.998], [-27.351, -1.929, 16.843], [-19.042, 2.441, 16.9], [-13.732, -0.812, 18.982], [-17.236, 1.335, 18.974], [-16.639, -1.387, 18.955], [-20.768, 3.523, 19.009], [-20.165, 0.798, 19.02], [-19.589, -1.932, 19.01], [-19.027, -4.659, 18.993], [-23.72, 2.927, 18.962], [-23.12, 0.226, 18.884], [-22.52, -2.421, 18.886], [-21.92, -5.135, 18.985], [-26.082, -0.299, 18.996], [-25.461, -3.024, 18.992], [-22.52, 4.589, 21.049], [-18.419, -0.3, 21.049], [-17.834, -3.016, 21.049], [-21.934, 1.873, 21.049], [-21.348, -0.843, 21.049], [-20.762, -3.559, 21.049], [-20.177, -6.275, 21.049], [-24.863, 1.33, 21.049], [-24.277, -1.386, 21.049], [-23.691, -4.102, 21.049], [-15.49, 0.243, 21.049], [-27.206, -1.929, 21.049], [-19.005, 2.416, 21.049], [-13.733, -0.843, 23.099], [-17.248, 1.33, 23.099], [-16.662, -1.386, 23.099], [-20.762, 3.502, 23.099], [-20.177, 0.787, 23.099], [-19.591, -1.929, 23.099], [-19.005, -4.645, 23.099], [-23.691, 2.959, 23.099], [-23.106, 0.244, 23.099], [-22.52, -2.472, 23.099], [-21.934, -5.188, 23.099], [-26.034, -0.3, 23.099], [-25.449, -3.016, 23.099]]}, "run_times": ["search of a film's placings with PET-MAD (124 atoms): 139 s on 16 vCPUs (AMD EPYC).", "r²SCAN+rVV10 relaxation of a slab, 5 runs (52 to 124 atoms): 57 to 762 s each on 16 vCPUs (AMD EPYC, Intel Xeon).", "r²SCAN+rVV10 levels of a slab (124 atoms): 373 s on 16 vCPUs (Intel Xeon)."]}